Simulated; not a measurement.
{"formula": "Cu2ZnSiSe4", "space_group": "Pmn2_1", "property": "point defect", "of": {"defect": "Cu on Zn's site"}, "method": {"name": "r²SCAN supercell at one k-point, searched from several starting structures in PBEsol, corrected for its size, and set against HSE06's band edges, with the energies of the states that are stable or nearly so from a larger supercell of 160 atoms", "program": "VASP 6.6.1, with our DFT code for the band edges and the permittivity, and pydefect 0.10.1 for the correction", "known_error": "This sort of defect wasn't checked systematically, but donors' levels deeper than 0.1 eV were 0.4 eV from measured ones on average, and anion vacancies' 0.6 eV; formation energies were 0.5 eV off for Schottky and Frenkel pairs, nearly all in halides, and a like calculation of neutral oxygen vacancies was 0.8 eV off; those tests had no larger supercell."}, "notes": ["Charges from +1 to −3 were calculated, in a supercell of 64 atoms whose images lie 12.1 Å apart. There, at one mean-value k-point, away from Γ, VASP relaxed 20 defect structures with PBEsol, and then, with r²SCAN, the best at each charge that the defect held. A relaxation stops, often at its first step in the second functional, once it is predicted to gain under 4 meV more in the first or 8 meV in the second, and that gain is counted. One that runs out of steps may have up to 50 meV left. The size correction (after Kumagai and Oba) uses a static permittivity of 9.5 to 10.4 by axis.", "Where Cu has a partly filled d or f shell, its levels are less sure, since r²SCAN misplaces such a shell.", "Only the nearest neighbours are listed, so longer bonds may be left out.", "The remaining notes are on the crystal's structure and ground state.", "r²SCAN puts Cu's and Ag's filled d levels too high, so such a compound's gap is typically 0.6 to 1.1 eV too narrow, and can close."], "caution": "Some of these results are doubtful; see the notes after them.", "structure": {"cell": {"a": 7.738, "b": 6.772, "c": 6.452}, "sites": [["Cu", "4b", 0.2478, 0.1732, 0], ["Zn", "2a", 0, 0.3484, 0.4898], ["Si", "2a", 0, 0.6687, 0.9899], ["Se", "2a", 0, 0.3493, 0.8726], ["Se", "2a", 0, 0.6813, 0.3471], ["Se", "4b", 0.2399, 0.8369, 0.8703]], "relaxed_in": "r²SCAN", "starting_structure": "a calculated one from the Materials Project"}, "values": {"host_band_gap_eV": 1.68, "stable_charges": [0, -1], "transition_levels": [{"charges": "0/-1", "above_valence_band_eV": 0.07, "below_conduction_band_eV": 1.6, "kind": "shallow acceptor"}], "formation_energy_with_fermi_level_at_valence_band_top_eV": {"0": 0.56, "-1": 0.63}, "formation_energy_with_fermi_level_in_mid_gap_eV": -0.21, "growth_for_these_energies": {"favours_the_defect": "most", "chemical_potentials_from_elements_at_0_K_eV": {"Cu": -0.02, "Zn": -1.08}, "in_equilibrium_with": ["solid Cu₃SiSe₄ from OQMD"]}}, "ground_state": {"method": "r²SCAN", "program": "our DFT code", "energy_above_hull_meV_per_atom": 4, "magnetic_order": "none"}, "notes_on_the_results": {"notes": ["Aligned by the mean electrostatic potential, HSE06's valence-band top lies 0.59 eV below r²SCAN's, and its conduction-band bottom 0.16 eV above r²SCAN's, whose gap is 0.92 eV with the supercell's settings. Unless it is said below, a deep level stays put while those edges move, so its depth changes by that edge's shift.", "With r²SCAN, VASP also relaxed the states that are stable or nearly so in a larger supercell, of 160 atoms whose images lie 15.5 Å apart, and corrected them likewise. That changed their energies by 0.00 eV at 0 and −0.01 eV at −1. The results include those changes, while the structures and any other state's energy are the first cell's. Counting from the valence-band top, the first cell alone gave (0/−1) at 0.09 eV.", "The level (0/−1) is shallow: no deeper state of its hole was found by a search that began in PBEsol, and a hydrogen-like model with a calculated band mass of 0.53 free-electron masses binds it by roughly 0.071 eV.", "At a charge of −1, it has 4 Se at 2.38 to 2.44 Å, where Zn had 4 Se at 2.44 to 2.49 Å.", "These energies put the crystal 4 meV per atom above its competing phases of other formulas, which is within the functional's error, so it is taken as level with them, which narrows the chemical potentials' range or fixes them.", "With the Fermi level less than 1.05 eV below the conduction-band bottom its energy is below zero, so it would form until it had pushed the Fermi level back.", "Another form of this crystal is 4 meV per atom lower, so this one may be unstable to a distortion that this supercell can't hold."]}, "run_times": {"this_property": ["Our DFT code, r²SCAN single point (16 atoms, 36 k-points): 20 s on 4 vCPUs (AMD EPYC).", "Our DFT code, HSE06 single point with band energies (16 atoms, 54 k-points, bands at 3 k-points): 4.3 min on 16 vCPUs (AMD EPYC).", "Our DFT code, r²SCAN single point with band energies (16 atoms, 54 k-points, bands at 4 k-points): 31 s on 4 vCPUs (Intel Xeon).", "Our DFT code, r²SCAN DFPT Γ-point phonons, permittivity and Born charges with their ground state (16 atoms, 72 k-points, further k-points of its own for the field's response): 24 min on 4 vCPUs (Intel Xeon Platinum 8259CL).", "pydefect, finite-size charge corrections, 20 runs: 2 to 3 s each on 4 vCPUs, summing to 42 s.", "Its runs, timed or not, include those on the perfect crystal, and any on an element, but not those behind its hull of competing phases."]}}